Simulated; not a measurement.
{"material": "amorphous Co₇₅B₂₅", "nominal_atomic_percent": {"B": 25.0, "Co": 75.0}, "how_its_cells_were_made": "The learned potential PET-OMat-S 1.0 cooled 4 melts of about 100 atoms (starting temperature 2400 to 2700 K) at 67 to 73 K/ps, with its pressure corrected to DFT's, to 45% of their starting temperature, and then to 300 K in a few ps. VASP, in r²SCAN at one k-point, with collinear spin from a ferromagnetic start, then relaxed each glass's atoms and volume at 0 K. So fast a quench leaves more disorder than a real glass has, and the composition may really crystallise or unmix.", "cell": "Number 2 of 4. One cell's values scatter about the glass's.", "atoms_in_the_cell": {"B": 25, "Co": 75}, "structure": {"method": "A learned potential's quench, relaxed in r²SCAN by VASP.", "cubic_cell_side_angstrom": 9.826, "positions_angstrom": {"B": [[9.7, 6.42, 9.59], [5.46, 6.01, 0.11], [8.38, 8.47, 2.63], [4.98, 5.21, 6.36], [7.69, 9.46, 7.55], [8.77, 5.93, 7.88], [0.69, 6.94, 1.47], [7.37, 7.02, 7.45], [2.61, 7.46, 7.94], [7.56, 5.11, 4.97], [1.73, 4.47, 6.39], [3.55, 8.78, 2.67], [5.63, 2.6, 8.96], [7.96, 4.05, 0.65], [1.29, 1.14, 1.73], [4.27, 3.48, 1.75], [3.98, 1.98, 2.62], [5.29, 9.72, 0.26], [6.37, 2.32, 4.64], [2.28, 1.99, 4.68], [8.97, 1.08, 5.08], [0.46, 4.0, 2.59], [8.99, 9.61, 3.82], [4.8, 0.48, 6.64], [1.87, 1.63, 7.67]], "Co": [[5.43, 6.58, 7.86], [4.93, 7.35, 3.29], [9.08, 7.97, 8.16], [8.81, 6.56, 5.97], [6.63, 0.67, 5.62], [4.09, 5.49, 1.79], [7.24, 1.97, 0.96], [3.43, 3.32, 6.16], [7.56, 1.21, 3.4], [5.81, 2.71, 2.79], [7.99, 3.61, 2.71], [6.77, 8.29, 9.13], [4.85, 7.89, 0.97], [8.57, 8.88, 5.79], [4.6, 9.23, 4.7], [7.45, 5.84, 9.42], [3.75, 3.83, 3.65], [9.09, 0.53, 1.78], [1.57, 5.17, 0.54], [6.84, 8.75, 3.96], [3.21, 5.64, 7.11], [4.97, 4.34, 8.21], [5.93, 4.07, 0.66], [3.88, 1.86, 8.03], [9.47, 4.47, 9.12], [7.82, 6.61, 3.6], [1.63, 3.86, 4.47], [4.65, 1.8, 0.62], [2.65, 0.69, 3.22], [2.16, 3.01, 2.06], [1.08, 8.91, 2.26], [0.29, 0.2, 7.29], [2.5, 7.92, 4.15], [6.08, 8.56, 6.7], [1.02, 6.06, 7.84], [8.24, 1.55, 6.99], [1.3, 8.1, 6.47], [2.82, 0.57, 6.07], [8.15, 3.06, 5.09], [5.05, 0.23, 2.49], [6.07, 5.18, 2.96], [9.69, 2.78, 1.03], [0.76, 2.25, 6.06], [9.12, 5.46, 1.62], [2.15, 1.9, 9.77], [3.08, 9.68, 0.82], [3.46, 3.88, 9.8], [0.08, 7.58, 3.95], [0.01, 2.23, 8.5], [1.38, 6.1, 5.32], [9.41, 4.97, 4.14], [3.53, 6.36, 9.38], [3.73, 5.84, 4.71], [9.52, 4.28, 6.66], [6.87, 7.02, 1.57], [3.74, 7.87, 6.31], [5.78, 4.14, 4.93], [0.67, 0.14, 9.74], [1.45, 7.79, 9.56], [8.93, 8.04, 0.76], [6.05, 0.73, 8.33], [4.42, 8.67, 8.54], [2.43, 9.57, 8.23], [7.08, 4.93, 6.94], [2.69, 7.3, 1.64], [1.84, 3.65, 8.14], [1.65, 5.68, 2.93], [6.97, 9.41, 1.43], [5.89, 2.65, 6.78], [8.3, 0.43, 9.31], [0.92, 9.8, 4.78], [6.09, 6.65, 5.34], [0.32, 2.02, 3.5], [7.51, 3.18, 8.64], [4.48, 1.73, 4.68]]}}, "density": {"method": "The volume that VASP's r²SCAN gave after the learned potential's quench.", "known_error": "Against 31 measured amorphous metals it was 3% high on average, and its root-mean-square error in a change was 9%.", "g_per_cm3": 8.21}}